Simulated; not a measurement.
{"formula": "CaZr4(PO4)6", "space_group": "R-3", "property": "vacancy", "of": {"defect": "P vacancy", "charge": 0}, "method": {"name": "r²SCAN supercell, relaxed in a fixed cell", "program": "dft", "known_error": "In 25 pure metals the vacancy's energy was 0.3 eV from the measured one on average and up to 1.1 eV off, and five vacancies other than O's in compounds with a gap were 0.2 to 1.1 eV too low; no alloy or metallic compound was checked, and of magnetic compounds only two oxides, whose O vacancies were 0.3 and 0.9 eV too high."}, "notes": ["It is in a supercell of 140 atoms that repeats every 12.7 Å.", "In the compound the chemical potential of P is at most its element's, and wherever it is lower, the vacancy costs less by as much.", "Only the neutral defect was calculated, though in a crystal with a gap a charged one may cost less.", "The remaining notes are on the crystal's structure and ground state.", "The gap in r²SCAN is typically 20 to 30% too narrow, by our tests."], "values": {"formation_energy_with_its_atom_put_in_its_element_eV": 12.99, "the_same_with_no_atom_moved_eV": 17.68, "element_as": "black P (space group Cmce; measured enthalpies usually start from red P or else from white P, which lies higher)", "change_of_net_moment_muB": 1.0}, "structure": {"cell": {"a": 8.857, "c": 22.641}, "sites": [["Ca", "3a", 0, 0, 0], ["Zr", "6c", 0, 0, 0.1485], ["Zr", "6c", 0, 0, 0.3613], ["P", "18f", 0.0109, 0.293, 0.7469], ["O", "18f", 0.0086, 0.1964, 0.8036], ["O", "18f", 0.0131, 0.8302, 0.917], ["O", "18f", 0.0406, 0.2132, 0.4096], ["O", "18f", 0.042, 0.2088, 0.6932]], "relaxed_in": "r²SCAN", "starting_structure": "a calculated one from the Materials Project"}, "ground_state": {"method": "r²SCAN", "program": "dft", "energy_above_hull_meV_per_atom": 0, "magnetic_order": "none"}, "notes_on_the_results": {"notes": ["Relaxing moves the nearest atoms: 4 O by between 0.14 Å inwards and 0.21 Å outwards. That counts only the distance from the site, and the whole move is up to 2.29 Å. The distances that shorten by 0.4 Å or more, to under 3.6 Å, are 2 O–O from 2.52 to 1.34 Å, 2 O–Zr from 3.98 to 3.16 Å, 2 O–P from 4.00 to 3.55 Å, 1 O–O from 3.95 to 3.03 Å, 1 O–O from 5.14 to 3.54 Å, 1 O–O from 4.13 to 3.54 Å and 1 more, which may include new bonds.", "The crystal's gap in r²SCAN is 4.98 eV, and the vacancy leaves 5.0 electrons in it, about 0.6 eV above the valence band (from 0.4 to 0.8 eV in this cell), and 1.0 empty states in it, about 2.2 eV above the valence band, and 2.0 empty states in it, about 4.5 eV above the valence band. Further empty levels lie down to about 0.1 eV under the conduction band, and further filled levels lie up to about 0.3 eV above the valence band.", "A learned potential (PET-OMat) gave DFT its first guess. It also pushed the atoms around this vacancy to look for other minima, and the lowest that it reached in that way led DFT to the same energy as another starting structure. Ten further starting structures for DFT had a new bond or two between the vacancy's anions, or one anion moved into the empty site. Those gave no clearly lower form. Also relaxed: the same site from the undistorted crystal, 0.10 eV higher (its largest move is O's 0.99 Å, its shortest new contact is O–O at 1.31 Å and its highest filled level lies about 1.3 eV above the valence band); the same site from a starting structure with bonded anions, 0.53 eV higher (its largest move is O's 1.64 Å, its shortest new contact is O–O at 1.32 Å and its highest filled level lies about 0.9 eV above the valence band); the same site from a starting structure with an anion in the empty site, 1.08 eV higher (its largest move is O's 1.59 Å, its shortest new contact is O–O at 1.32 Å and its highest filled level lies about 1.1 eV above the valence band); the same site from a starting structure with bonded anions, 1.18 eV higher; the same site from a starting structure with an anion in the empty site, 1.27 eV higher; the same site from a starting structure with an anion in the empty site, 1.66 eV higher."]}, "run_times": {"this_property": ["The learned potential PET-OMat, relaxations of a supercell with a vacancy (139 atoms, 1 defect position): 6.5 min on 16 vCPUs (AMD EPYC).", "r²SCAN relaxation in a fixed cell, 27 runs (4 k-points): from 56 s (140 atoms, 6 steps) to 5.4 min (139 atoms, spin-polarised, 10 steps) on 16 vCPUs (AMD EPYC), summing to 64 min.", "r²SCAN single point, 30 runs: from 11 s (35 atoms, 108 k-points) to 6.0 min (139 atoms, 3×3×3 k-mesh, spin-polarised) on 16 vCPUs, summing to 42 min.", "r²SCAN single point (35 atoms, 16 k-points): 10 s on 4 vCPUs (AMD EPYC).", "Together these used 30 vCPU-hours.", "Its runs, timed or not, include those on the perfect crystal, but not any shared ones behind its element's energy."]}}